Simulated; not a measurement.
{"subject": "GaN with Te on 6.25% of the N sites (2.7×10²¹ cm⁻³)", "series": ["Dopants on 6.25% of the N sites of GaN (2.7×10²¹ cm⁻³)", "Te on N in GaN"], "host": {"name": "GaN", "space_group": "P6_3mc", "conventional_vectors_ang": {"a": [1.592, 2.757, 0.0], "b": [1.592, -2.757, 0.0], "c": [0.0, 0.0, -5.184]}, "about": "Its lattice was relaxed beforehand in our DFT code, with r²SCAN.", "conduction_edge_at": "Γ", "valence_edge_at": "Γ"}, "cell": {"about": "One neutral dopant in a periodic cell with the undoped lattice, so the dopants form an ordered array, all of them substitutional, with no pairs, clusters or compensating defects. It doesn't show whether so much can be dissolved, or how much of it would be active in a real sample. In particular, one neutral dopant can't form a negative DX centre by taking another's electron.", "formula": "Ga16N15Te", "nearest_dopants_apart_ang": 6.4, "vectors_ang": [[3.184, -5.515, 0.0], [-3.184, -5.515, 0.0], [0.0, 0.0, -10.369]]}, "structure": {"method": "r²SCAN in VASP 6.6.1 (our patched build), on a k-mesh of 4×4×4, shifted off Γ, with our own optimiser. PBEsol first relaxed 6 starts with no symmetry in a cell of 72 atoms: the dopant on its site, with its neighbours moved out or in, with a bond broken in either of two ways, and shaken. r²SCAN then relaxed the lowest few there, each with the symmetry that it nearly had, and the best once more with no symmetry and a bond stretched. The lowest, and up to three others that might be lower at this concentration, were then relaxed in this cell. A form with less symmetry is taken only if it's lower by about 0.03 eV. In r²SCAN, a dopant whose valence differs from the replaced atom's began with a moment, and unless one is given lost it, or was lower without it. A hybrid's own relaxation, which wasn't run, might trap a carrier that this leaves free.", "site": "N site, beside 4 Ga", "point_group": "3m", "keeps_the_site's_symmetry": true, "dopant's_move_ang": 0.05, "bonds_ang": ["Ga 2.384", "Ga 2.384", "Ga 2.384", "Ga 2.423"], "the_replaced_atom's_bonds_ang": ["Ga 1.946", "Ga 1.946", "Ga 1.946", "Ga 1.954"], "atoms_near_the_dopant_ang": ["Te 0.000 0.000 0.000", "Ga 0.000 2.210 0.895", "Ga -1.914 -1.105 0.895", "Ga 1.914 -1.105 0.895", "Ga 0.000 0.000 -2.423"], "notes": ["The dopant's neighbours lie only 2.54 Å from the next dopant's, so this structure and its levels may be peculiar to this array."]}, "lattice_strain": {"method": "r²SCAN in VASP 6.6.1 (our patched build): the doped cell's stress, less the undoped cell's and corrected for the plane waves' cutoff and the forces left on its atoms, over the host's stiffness. This is the strain that would free the cell, to first order, averaged over the dopant's orientations. It includes the free carriers' own effect. The bands below are at the undoped lattice, and the gap's further change is the undoped host's under this strain, in r²SCAN.", "known_error": "Against measured lattices, for 17 dopants in Si, Ge, diamond, GaAs, GaSb and two oxides, the median error in the strain over the dopants' density was 0.25 Å³, or 9%, with every sign right, which passed our check. In those oxides, Nb's in SrTiO₃ was 1% too large, and Sn's in In₂O₃ 37% too small. It has no layered host.", "mean_linear_strain_percent": 2.407, "by_axis_percent": {"across c": 2.205, "along c": 2.809}, "linear_strain_over_the_dopants'_density_ang3": 8.76, "gap's_further_change_eV": -0.52}, "bands": {"method": "Each method is a self-consistent run in VASP 6.6.1 (our patched build) on the structure above, with a Gaussian smearing of 0.08 eV and no spin–orbit coupling. Our own script unfolds its orbitals by projecting them on the host's Bloch states. A doped cell's band edge is where most of the weight of the host's edge state has gone, so the dopant's own states may lie in the gap beyond it. Where the dopant splits degenerate states, an edge or valley is the mean of those that fold onto one k-point of the cell. Changes are from the same cell with no dopant, and an edge's own shift is against the mean potential at the cores of the host's atoms beyond the dopant's neighbours. A share on an atom is that of the weight within all the atoms' spheres. Carriers count as free where over half of their orbital (or 35%, if that gives a whole number of them) lies on the host's few states nearest the edge, or nearly all on its nearest dozen, and the edge itself holds some. Two filled orbitals that share one such state evenly count as one. The plane waves reach 430 eV, with the PAW files Ga_d_GW, N_GW and Te_GW. Levels are from the doped cell's valence edge, and their ranges are over the k-points that were run. The dopant's own are the states with over a quarter of their weight on it, within the energies that were looked at. For these levels, an edge that isn't well defined is taken as the undoped cell's, aligned by the potential at the cores, or, in a cell with no free carriers or partly filled band, as its lowest empty level, if that is higher.", "known_error": "Which of a dopant's carriers are bound, and its own levels, weren't checked against measurements, and one dopant in a cell can't be a mixture of charge states. Mo on 6.25% of In₂O₃'s In sites has no free electrons here in HSE06, though measured Mo-doped films have 2 to 5×10²⁰ cm⁻³. In our tests on F in ZnO and Al in Si, a cutoff of 620 eV with finer grids moved the meta-GGAs' change of gap, Fermi level and mass by at most 1%. For Al in 54 atoms of Si, a finer k-mesh moved HSE06's by 3%, 1% and under 1%. The array's shape matters. For 147 dopants in two shapes of cell, scaled to one concentration, r²SCAN's change of gap differed by a median of 0.012 eV (28% of it), and for one in ten by over 0.04 eV, or more than its own size. ", "HSE06, a screened hybrid": {"k_mesh": "3×3×3, through Γ", "spin": "It was run without spin.", "outcome": "The dopant mixes so strongly with the host's conduction band that its electrons are neither clearly free nor clearly bound, so they are given no number, Fermi level or mass.", "undoped_gap_eV": 3.199, "conduction_edge": {"note": "It isn't well defined, since the dopant spreads its weight over levels that lie well apart.", "split_between": [{"shift_eV": -0.955, "weight_percent": 50}, {"shift_eV": 0.933, "weight_percent": 36}]}, "valence_edge": {"note": "It isn't well defined, since the dopant spreads its weight over levels that lie well apart.", "split_between": [{"shift_eV": -0.313, "weight_percent": 65}, {"shift_eV": 1.266, "weight_percent": 24}]}, "impurity_bands_in_the_gap": [{"range_at_its_few_k_points_eV": [-0.08, 1.27], "on_the_dopant_percent": 41, "on_its_neighbours_percent": 15, "can_hold_electrons": 2}], "dopant's_own_levels": [{"shell": "p", "range_at_its_few_k_points_eV": [-0.23, -0.07], "on_the_dopant_percent": 35}, {"shell": "p", "range_at_its_few_k_points_eV": [0.86, 0.89], "on_the_dopant_percent": 42}], "energies_looked_at_eV": [-1.1, 6.7], "notes": ["Its k-mesh is too coarse to give a wide band's mean level or filling, and may part one such band into several entries."]}, "r²SCAN, a meta-GGA": {"k_mesh": "6×6×6, shifted off Γ", "spin": "It was run without spin.", "outcome": "The dopant mixes so strongly with the host's conduction band that its electrons are neither clearly free nor clearly bound, so they are given no number, Fermi level or mass.", "undoped_gap_eV": 2.327, "conduction_edge": {"note": "It isn't well defined, since the dopant spreads its weight over levels that lie well apart.", "split_between": [{"shift_eV": -0.667, "weight_percent": 55}, {"shift_eV": 0.984, "weight_percent": 31}]}, "valence_edge": {"note": "It isn't well defined, since the dopant spreads its weight over levels that lie well apart.", "split_between": [{"shift_eV": -0.291, "weight_percent": 64}, {"shift_eV": 1.131, "weight_percent": 26}]}, "impurity_bands_in_the_gap": [{"mean_eV": 0.58, "range_eV": [-0.2, 1.13], "filled_percent": 100, "on_the_dopant_percent": 39, "on_its_neighbours_percent": 16, "can_hold_electrons": 2}], "dopant's_own_levels": [{"shell": "p", "lies": "in the valence band", "mean_eV": -0.19, "range_eV": [-0.37, 0.0], "filled_percent": 100, "on_the_dopant_percent": 31}, {"shell": "p", "lies": "in the gap", "mean_eV": 0.63, "range_eV": [0.3, 1.13], "filled_percent": 100, "on_the_dopant_percent": 39}], "energies_looked_at_eV": [-1.0, 5.8]}, "TASK, a meta-GGA made for band gaps": {"k_mesh": "6×6×6, shifted off Γ", "spin": "It was run without spin.", "outcome": "The dopant mixes so strongly with the host's conduction band that its electrons are neither clearly free nor clearly bound, so they are given no number, Fermi level or mass.", "undoped_gap_eV": 2.987, "conduction_edge": {"note": "It isn't well defined, since the dopant spreads its weight over levels that lie well apart.", "split_between": [{"shift_eV": -0.97, "weight_percent": 47}, {"shift_eV": 0.908, "weight_percent": 38}]}, "valence_edge": {"note": "It isn't well defined, since the dopant spreads its weight over levels that lie well apart.", "split_between": [{"shift_eV": -0.303, "weight_percent": 64}, {"shift_eV": 1.184, "weight_percent": 26}]}, "impurity_bands_in_the_gap": [{"mean_eV": 0.62, "range_eV": [-0.19, 1.18], "filled_percent": 100, "on_the_dopant_percent": 39, "on_its_neighbours_percent": 15, "can_hold_electrons": 2}], "dopant's_own_levels": [{"shell": "p", "lies": "in the valence band", "mean_eV": -0.19, "range_eV": [-0.37, 0.01], "filled_percent": 100, "on_the_dopant_percent": 31}, {"shell": "p", "lies": "in the gap", "mean_eV": 0.67, "range_eV": [0.33, 1.18], "filled_percent": 100, "on_the_dopant_percent": 39}], "energies_looked_at_eV": [-1.0, 6.5]}, "LAK, a meta-GGA made for gaps and bonding": {"k_mesh": "6×6×6, shifted off Γ", "spin": "It was run without spin.", "outcome": "The dopant mixes so strongly with the host's conduction band that its electrons are neither clearly free nor clearly bound, so they are given no number, Fermi level or mass.", "undoped_gap_eV": 2.704, "conduction_edge": {"note": "It isn't well defined, since the dopant spreads its weight over levels that lie well apart.", "split_between": [{"shift_eV": -0.831, "weight_percent": 50}, {"shift_eV": 0.933, "weight_percent": 35}]}, "valence_edge": {"note": "It isn't well defined, since the dopant spreads its weight over levels that lie well apart.", "split_between": [{"shift_eV": -0.291, "weight_percent": 65}, {"shift_eV": 1.165, "weight_percent": 25}]}, "impurity_bands_in_the_gap": [{"mean_eV": 0.62, "range_eV": [-0.14, 1.17], "filled_percent": 100, "on_the_dopant_percent": 39, "on_its_neighbours_percent": 16, "can_hold_electrons": 2}], "dopant's_own_levels": [{"shell": "p", "lies": "in the valence band", "mean_eV": -0.15, "range_eV": [-0.34, 0.03], "filled_percent": 100, "on_the_dopant_percent": 31}, {"shell": "p", "lies": "in the gap", "mean_eV": 0.67, "range_eV": [0.35, 1.16], "filled_percent": 100, "on_the_dopant_percent": 39}], "energies_looked_at_eV": [-1.0, 6.2]}}, "run_times": ["PBEsol relaxation of a doped cell in VASP, 6 runs (72 atoms): 140 to 505 s each on 8 vCPUs (AMD EPYC, Intel Xeon).", "r²SCAN relaxation of a doped cell in VASP, 3 runs (72 atoms): 2,157 to 3,617 s each on 32 vCPUs (AMD EPYC).", "r²SCAN relaxation of a doped cell in VASP (32 atoms): 1,332 s on 16 vCPUs (AMD EPYC).", "r²SCAN bands of the doped cell in VASP (32 atoms): 588 s on 16 vCPUs (AMD EPYC).", "r²SCAN stress of the doped cell in VASP (32 atoms): 1,346 s on 16 vCPUs (AMD EPYC).", "r²SCAN stress of the undoped cell in VASP (32 atoms): 796 s on 16 vCPUs (AMD EPYC).", "r²SCAN bands of the undoped cell in VASP (32 atoms): 306 s on 16 vCPUs (AMD EPYC).", "TASK bands of the doped cell in VASP (32 atoms): 866 s on 16 vCPUs (AMD EPYC).", "TASK bands of the undoped cell in VASP (32 atoms): 680 s on 16 vCPUs (AMD EPYC).", "LAK bands of the doped cell in VASP (32 atoms): 434 s on 16 vCPUs (AMD EPYC).", "LAK bands of the undoped cell in VASP (32 atoms): 426 s on 16 vCPUs (Intel Xeon).", "HSE06 bands of the doped cell in VASP (32 atoms): 3,648 s on 32 vCPUs (AMD EPYC).", "HSE06 bands of the undoped cell in VASP (32 atoms): 2,958 s on 32 vCPUs (AMD EPYC)."]}